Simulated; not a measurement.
{"formula": "Mg14CdZnO16", "space_group": "P4/mmm", "property": "lattice thermal conductivity", "of": {"temperature_K": 300}, "method": {"name": "the phonons' Boltzmann equation with three-phonon, four-phonon and isotope scattering, and wave-like tunnelling between branches, on forces from r²SCAN", "program": "The DFT code, phono3py 4.13 and FourPhonon 1.3, with our own scripts for the force constants", "known_error": "In our test of r²SCAN near 300 K on 44 crystals that are bonded in three dimensions, it lay typically 13% above single crystals' measured values and 50% above polycrystals', and one in ten was off by a factor of 2."}, "notes": ["Mg and Cd are ordered here on sites with like surroundings, over which a real sample may mix them at random. The conductivity is the ordered model's. Scattering by disorder is left out, so the disordered alloy's may be several times lower, above all where it mixes unlike masses.", "The conductivity is a mean over directions, for the perfect lattice as it is at 0 K, whether or not that survives to this temperature.", "The force constants were fitted to the forces in 46 randomly displaced supercells, with Born charges found by perturbation theory with r²SCAN.", "The strongest bonds set the cubic forces' share, which says little of a loosely held atom.", "The carriers' medians are weighted by the heat that each mode carries, and that of the free path needn't be the product of the other two. These medians follow whichever modes still carry the heat, so more scattering can raise them.", "Branches are counted from the lowest at each wavevector.", "The phonons' mesh has 225 wavevectors, and a listed mode's share of the heat is that of all its equivalent wavevectors together. The modes nearest Γ also stand for the longer waves that the mesh misses, so their shares, and those of the lowest frequencies, depend on the mesh.", "Tunnelling between branches is in the conductivity, and is left out of the shares of the heat and of the medians.", "The grains' walls are taken to scatter every phonon. The values by axis within one grain have the bulk crystal's tunnelling.", "This cell is nearly made up of copies of a smaller one, whose branches it folds together, so tunnelling's share isn't settled. In our test, on structures that a learned potential relaxed and with its forces, practically pure MgO, Si and AlN in cells of 16 to 64 atoms got 11 to 25% less conductivity than in their own cells, and up to 22% of it counted as tunnelling, against under 1%.", "An element's sites are numbered in the order in which the structure lists them.", "Wavevectors q are in the reciprocal axes of the conventional cell.", "The remaining notes are on the crystal's structure and ground state.", "The gap in r²SCAN is typically 20 to 30% too narrow, by our tests."], "values": {"conductivity_W_per_m_K": 16, "conductivity_by_axis_W_per_m_K": {"a": 16, "b": 16, "c": 16}, "isotopically_pure_conductivity_W_per_m_K": 16, "conductivity_in_100_nm_grains_W_per_m_K": 7.5, "conductivity_by_axis_within_one_100_nm_grain_W_per_m_K": {"a": 6.9, "b": 6.9, "c": 8.7}, "frequency_below_which_heat_is_carried_in_100_nm_grains_cm-1": {"50%": 142, "90%": 354}, "percent_of_heat_by_the_lowest_three_branches_in_100_nm_grains": 47, "lattice_thermal_diffusivity_mm2_per_s": 4.8, "isochoric_heat_capacity_MJ_per_m3_K": 3.28, "heat_carriers": {"median_free_path_nm": 160, "median_speed_km_per_s": 5.3, "median_lifetime_ps": 37, "percent_of_heat_capacity_that_carries_half_the_heat": 0.14}, "frequency_below_which_heat_is_carried_cm-1": {"50%": 65, "90%": 269}, "percent_of_heat_by_frequency_cm-1": {"0 to 50": 37, "50 to 100": 30, "100 to 150": 10, "150 to 200": 3, "200 to 250": 8, "250 to 300": 5, "300 to 350": 3, "over 350": 5}, "percent_of_heat_by_branch": {"1": 26, "2": 39, "3": 10, "4": 1, "5": 1, "6": 1, "7 to 96": 21}, "modes_that_carry_the_most_heat": [{"branch": 1, "at": "q = (1/5, 0, 0)", "equivalent_wavevectors": 4, "frequency_cm-1": 44, "speed_km_per_s": 5.5, "lifetime_ps": 160, "percent_of_heat": 14.2}, {"branch": 2, "at": "q = (1/5, 0, 0)", "equivalent_wavevectors": 4, "frequency_cm-1": 45, "speed_km_per_s": 5.5, "lifetime_ps": 140, "percent_of_heat": 12.0}, {"branch": 2, "at": "q = (1/5, 0, 1/9)", "equivalent_wavevectors": 8, "frequency_cm-1": 66, "speed_km_per_s": 5.3, "lifetime_ps": 53, "percent_of_heat": 7.9}, {"branch": 2, "at": "q = (1/5, 1/5, 0)", "equivalent_wavevectors": 4, "frequency_cm-1": 62, "speed_km_per_s": 5.3, "lifetime_ps": 81, "percent_of_heat": 5.8}, {"branch": 1, "at": "q = (0, 0, 1/9)", "equivalent_wavevectors": 2, "frequency_cm-1": 49, "speed_km_per_s": 5.4, "lifetime_ps": 110, "percent_of_heat": 5.4}, {"branch": 2, "at": "q = (0, 0, 1/9)", "equivalent_wavevectors": 2, "frequency_cm-1": 49, "speed_km_per_s": 5.4, "lifetime_ps": 110, "percent_of_heat": 5.4}, {"branch": 3, "at": "q = (1/5, 0, 1/9)", "equivalent_wavevectors": 8, "frequency_cm-1": 101, "speed_km_per_s": 7.8, "lifetime_ps": 9.4, "percent_of_heat": 3.0}, {"branch": 3, "at": "q = (1/5, 0, 0)", "equivalent_wavevectors": 4, "frequency_cm-1": 65, "speed_km_per_s": 8.1, "lifetime_ps": 9.3, "percent_of_heat": 1.8}], "heat_capacity_weighted_anharmonic_linewidth_percent_of_frequency": 1.3, "cubic_forces_at_classical_thermal_displacements_percent_of_harmonic": 12, "four_phonon_percent_of_heat_carrying_phonons_scattering": 5, "tunnelling_percent_of_conductivity": null}, "structure": {"cell": {"a": 8.503, "c": 4.259}, "sites": [["Mg", "2e", 0, 0.5, 0.5], ["Mg", "4k", 0.2526, 0.2526, 0.5], ["Mg", "4l", 0.2554, 0, 0], ["Mg", "4n", 0.2507, 0.5, 0], ["Cd", "1b", 0, 0, 0.5], ["Zn", "1d", 0.5, 0.5, 0.5], ["O", "1a", 0, 0, 0], ["O", "1c", 0.5, 0.5, 0], ["O", "2f", 0, 0.5, 0], ["O", "4j", 0.2499, 0.2499, 0], ["O", "4m", 0.265, 0, 0.5], ["O", "4o", 0.2495, 0.5, 0.5]], "relaxed_in": "r²SCAN", "starting_structure": "a calculated one from the Materials Project"}, "ground_state": {"method": "r²SCAN", "program": "dft", "energy_above_hull_meV_per_atom": 37, "magnetic_order": "none"}, "notes_on_the_results": {"notes": ["The conductivity would be 5% higher without four-phonon scattering, and unchanged in the relaxation-time approximation.", "Our own correction for the longest sound waves, which phono3py's mesh samples poorly, gives 22% of the conductivity.", "Tunnelling isn't calculated again for the mean values without four-phonon scattering, with one isotope of each element and in grains, but is held at 1.2 W/(m K).", "By the fitted force constants, the lowest optical mode at Γ is 123 cm⁻¹, moving the atoms mostly along c, with 62% of its kinetic energy on Cd, 20% on Zn and 11% on O; and the lowest mode of the waves that double the cell, at X, is 95 cm⁻¹, moving the atoms mostly along c, with 60% of its kinetic energy on Cd, 22% on Mg (12% on Mg3) and 18% on O.", "A separate calculation of its harmonic spectrum, by frozen waves, found no imaginary mode at its own wavevectors."]}, "run_times": {"this_property": ["Drawing of randomly displaced supercells: 3 s on 4 vCPUs (AMD EPYC).", "r²SCAN single point, 50 runs: from 8 s (160 atoms, 1 k-point) to 70 s (160 atoms, 2×2×2 k-mesh) on 16 vCPUs (AMD EPYC), summing to 17 min.", "r²SCAN DFPT permittivity and Born charges with their ground state (32 atoms, 32 k-points, further k-points of its own for the field's response): 24 s on 16 vCPUs (AMD EPYC).", "phono3py and FourPhonon, phonon Boltzmann transport with three-phonon scattering and randomly sampled four-phonon processes, after a fit of force constants to given forces (32 atoms, 225 three-phonon q-points): 4.6 min on 16 vCPUs (Intel Xeon).", "Together these used 5.8 vCPU-hours."]}}